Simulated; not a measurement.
{"formula": "NbON", "space_group": "C2/m", "property": "orbital make-up of the electronic states", "method": {"name": "r²SCAN, with Löwdin's projections of the states", "program": "our DFT code", "known_error": "In our tests on 61 crystals, our DFT code and VASP agreed within 0.05 eV on a centre and 1 point on a share nine times in ten, but another choice of orbitals often changes a share by 10 to 60% of itself, and typically moves a centre by 0.1 eV, or by 0.3 for an early metal's d and 0.7 for a metal's p."}, "notes": ["Our DFT code projects the states on free atoms' orbitals, made orthogonal by Löwdin's method, and our own script averages over energy, so counts and shares are approximate.", "A shell's centre is the mean energy of the middle 80% of its filled states, over all its element's atoms, and its marks are the means around their 10% and 90% points. Its count includes its share of the bonds, so a formally empty shell has one too.", "What a shell has below the lowest energy that is counted, as in the 2s bands of N, O and F, is left out, so its count can be short.", "Energies are from the valence-band top, and states are counted down to −12 eV. A shell may have gaps between its marks, so its centre is a mean and needn't be a level. Weight in a distant band can pull a mark far out, and the centre too.", "The shares of the highest filled and the lowest empty state are means over any states that are degenerate with them. Those within 0.3 eV can differ, since a flatter band nearby can outweigh that state.", "The rest of the states lies in shells that aren't named, such as most elements' outer s, or in no orbital, as between the atoms. Most metals' empty p shells aren't projected on, so their neighbours' counts and shares take in part of that weight.", "The remaining notes are on the crystal's structure and ground state.", "The gap in r²SCAN is typically 20 to 30% too narrow, by our tests."], "structure": {"cell": {"a": 12.651, "b": 3.953, "c": 6.713, "beta": 106.41}, "sites": [["Nb", "4i", 0.1014, 0, 0.2184], ["Nb", "4i", 0.2098, 0, 0.7966], ["O", "4i", 0.0572, 0, 0.8767], ["O", "4i", 0.1242, 0, 0.513], ["N", "4i", 0.2572, 0, 0.1426], ["N", "4i", 0.3604, 0, 0.7657]], "relaxed_in": "r²SCAN", "starting_structure": "a calculated one from the Materials Project"}, "values": {"filled_shells": {"Nb 4d": {"electrons_per_atom": 2.6, "centre_eV": -4.09, "lower_mark_eV": -5.7, "upper_mark_eV": -1.7}, "O 2p": {"electrons_per_atom": 4.8, "centre_eV": -3.55, "lower_mark_eV": -5.6, "upper_mark_eV": -1.5}, "N 2p": {"electrons_per_atom": 4.1, "centre_eV": -2.52, "lower_mark_eV": -5.0, "upper_mark_eV": -0.6}}, "shares_within_0.3_eV_of_the_valence_band_top_percent": {"N 2p": 78, "Nb 4d": 11, "O 2p": 7, "the rest": 4}, "shares_within_0.3_eV_of_the_conduction_band_bottom_percent": {"Nb 4d": 89, "N 2p": 5, "O 2p": 4, "the rest": 2}, "shares_of_the_highest_filled_state_percent": {"N 2p": 76, "Nb 4d": 11, "O 2p": 11, "the rest": 3}, "shares_of_the_lowest_empty_state_percent": {"Nb 4d": 89, "N 2p": 7, "O 2p": 4, "the rest": 1}}, "ground_state": {"method": "r²SCAN", "program": "our DFT code", "energy_above_hull_meV_per_atom": 84, "magnetic_order": "none"}, "notes_on_the_results": {"notes": ["The remaining notes are on the crystal's structure and ground state.", "The crystal lies 84 meV per atom above another structure of this formula, a measured one (COD 1525453) in space group P2_1/c."]}, "run_times": {"this_property": ["Our DFT code, r²SCAN single point with density of states (12 atoms, 196 k-points, 2,025-point k-mesh for the density of states): 18 s on 16 vCPUs (AMD EPYC)."]}}